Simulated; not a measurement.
{"formula": "C4H14Br2N2O", "space_group": "C2/c", "property": "refractive index and optical absorption", "method": {"name": "r²SCAN+rVV10 by independent particles, moved to HSE06's gap, without excitons, local fields, phonons or spin–orbit coupling", "program": "dft", "known_error": "In our tests on three crystals of molecules or rare-gas atoms the refractive index was 6 to 9% too high, partly because their relaxed cells are denser than the measured ones."}, "notes": ["The onsets rest on HSE06's gap, which is too narrow in such crystals, and leave out excitons, which lower a real edge and so take back much of that error, or reverse it. In our two tests, that gap lay 0.3 and 0.4 eV above the measured edge of absorption.", "The remaining notes are on the crystal's structure and ground state.", "In a crystal of molecules, the gap in r²SCAN+rVV10 was typically 35 to 45% narrower than by G₀W₀ in our tests."], "caution": "Some of these results are doubtful; see the notes after them.", "values": {"refractive_index_at_long_wavelengths": 1.68, "electronic_permittivity": 2.81, "refractive_index_at_589_nm": 1.7, "refractive_index_at_589_nm_by_polarisation": {"at 39° from c": 1.67, "along b": 1.7, "at 19° from a": 1.72}, "birefringence_at_long_wavelengths": 0.047, "birefringence_at_589_nm": 0.05, "abbe_number": 46, "onset_of_direct_absorption_at_1_per_μm_eV": 6.09, "onset_above_band_gap_eV": 0.05, "onset_of_direct_absorption_at_10_per_μm_eV": 6.43, "direct_absorption_at_589_nm_per_μm": 0, "efficiency_of_an_ideal_solar_cell_0.5_μm_thick_by_direct_absorption_percent": 0.0}, "structure": {"cell": {"a": 11.438, "b": 5.717, "c": 13.856, "beta": 109.39}, "sites": [["C", "8f", 0.1525, 0.0801, 0.4837], ["C", "8f", 0.2243, 0.4489, 0.4322], ["H", "8f", 0.0491, 0.2159, 0.7243], ["H", "8f", 0.0866, 0.1767, 0.5102], ["H", "8f", 0.0825, 0.2378, 0.342], ["H", "8f", 0.1131, 0.0891, 0.9542], ["H", "8f", 0.1578, 0.457, 0.9589], ["H", "8f", 0.2233, 0.1232, 0.3639], ["H", "8f", 0.2365, 0.4608, 0.8669], ["O", "4e", 0, 0.891, 0.25], ["N", "8f", 0.168, 0.216, 0.3972], ["Br", "8f", 0.1154, 0.4273, 0.1577]], "relaxed_in": "r²SCAN+rVV10", "starting_structure": "a measured one from the Crystallography Open Database"}, "ground_state": {"method": "r²SCAN+rVV10", "program": "dft", "energy_above_hull_meV_per_atom": 101, "magnetic_order": "none"}, "notes_on_the_results": {"notes": ["Every transition is moved up by 0.79 eV, which makes the least direct gap 6.04 eV, as in HSE06. That is also its band gap.", "The transition across r²SCAN+rVV10's least direct gap, at Γ, is allowed: its Kane energy 2|p|²/m is 1.17 eV, as a mean over polarisations.", "Some polarisation reaches 1 per μm at 6.04 eV, and at 6.30 eV all of them do, a spread of 0.26 eV. The first polarisation lies at 31° from c and the last at 15° from a, 87° apart.", "Up to 13 eV, the mean ε₂, smoothed by 0.1 eV, has peaks of 3.1 at 8.2 eV, 2.8 at 9.6 eV and 2.7 at 10.9 eV.", "Spin–orbit coupling, which is left out, narrows the band gap by 0.09 eV, and may move the onsets by as much."]}, "run_times": {"this_property": ["HSE06 single point with band energies (46 atoms, 15 k-points, bands at 6 k-points): 13 s on 16 vCPUs (AMD EPYC).", "r²SCAN+rVV10 single point with independent-particle optics (46 atoms, 50 k-points, 167 bands, k·p interpolation between the k-points): 22 s on 16 vCPUs (AMD EPYC).", "r²SCAN+rVV10 single point with independent-particle optics (46 atoms, 50 k-points, 1 k-point for the optics, 73 empty bands): 22 s on 16 vCPUs (AMD EPYC).", "Together these used 15 vCPU-minutes."]}}